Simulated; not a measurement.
{"formula": "C8H10N4O4S", "space_group": "P-1", "property": "orbital make-up of the electronic states", "method": {"name": "r²SCAN+rVV10, with Löwdin's projections of the states", "program": "our DFT code", "known_error": "In our tests on 61 crystals, our DFT code and VASP agreed within 0.05 eV on a centre and 1 point on a share nine times in ten, but another choice of orbitals often changes a share by 10 to 60% of itself, and typically moves a centre by 0.1 eV, or by 0.3 for an early metal's d and 0.7 for a metal's p."}, "notes": ["Our DFT code projects the states on free atoms' orbitals, made orthogonal by Löwdin's method, and our own script averages over energy, so counts and shares are approximate.", "A shell's centre is the mean energy of the middle 80% of its filled states, over all its element's atoms, and its marks are the means around their 10% and 90% points. Its count includes its share of the bonds, so a formally empty shell has one too.", "Energies are from the valence-band top, and states are counted down to −12 eV. A shell may have gaps between its marks, so its centre is a mean and needn't be a level. Weight in a distant band can pull a mark far out, and the centre too.", "The shares of the highest filled and the lowest empty state are means over any states that are degenerate with them. Those within 0.3 eV can differ, since a flatter band nearby can outweigh that state.", "The rest of the states lies in shells that aren't named, such as most elements' outer s, or in no orbital, as between the atoms."], "caution": "Some of these results are doubtful; see the notes after them.", "structure": {"cell": {"a": 5.999, "b": 7.166, "c": 12.184, "alpha": 76.04, "beta": 84.74, "gamma": 88.4}, "sites": [["C", "2i", 0.0822, 0.3271, 0.3973], ["C", "2i", 0.09, 0.2459, 0.6011], ["C", "2i", 0.1301, 0.7525, 0.5872], ["C", "2i", 0.1253, 0.8304, 0.3861], ["C", "2i", 0.1622, 0.1948, 0.9896], ["C", "2i", 0.1923, 0.3243, 0.4926], ["C", "2i", 0.2183, 0.2537, 0.6991], ["C", "2i", 0.2359, 0.8319, 0.4806], ["H", "2i", -0.0032, 0.066, 0.8157], ["H", "2i", 0.1009, 0.6894, 0.9374], ["H", "2i", 0.1313, 0.6864, 0.079], ["H", "2i", 0.1577, 0.3909, 0.3127], ["H", "2i", 0.2118, 0.8875, 0.3032], ["H", "2i", 0.357, 0.3871, 0.4834], ["H", "2i", 0.3959, 0.062, 0.9007], ["H", "2i", 0.3733, 0.4483, 0.1474], ["H", "2i", 0.4016, 0.8918, 0.4712], ["H", "2i", 0.4518, 0.6028, 0.208], ["O", "2i", 0.1699, 0.6528, 0.7789], ["O", "2i", 0.3321, 0.5687, 0.1674], ["O", "2i", 0.3948, 0.3434, 0.6849], ["O", "2i", 0.4123, 0.8546, 0.6753], ["N", "2i", 0.0376, 0.7228, 0.0102], ["N", "2i", 0.1313, 0.1564, 0.8033], ["N", "2i", 0.246, 0.753, 0.6873], ["N", "2i", 0.253, 0.1455, 0.8954], ["S", "2i", 0.3096, 0.1455, 0.1074]], "relaxed_in": "r²SCAN+rVV10", "starting_structure": "a measured one from the Crystallography Open Database"}, "values": {"filled_shells": {"C 2p": {"electrons_per_atom": 2.5, "centre_eV": -5.41, "lower_mark_eV": -10.0, "upper_mark_eV": -1.7}, "H 1s": {"electrons_per_atom": 0.5, "centre_eV": -7.11, "lower_mark_eV": -10.6, "upper_mark_eV": -3.6}, "O 2p": {"electrons_per_atom": 4.6, "centre_eV": -3.93, "lower_mark_eV": -8.5, "upper_mark_eV": -1.6}, "N 2p": {"electrons_per_atom": 3.3, "centre_eV": -6.5, "lower_mark_eV": -10.5, "upper_mark_eV": -1.2}, "S 3p": {"electrons_per_atom": 4.4, "centre_eV": -1.18, "lower_mark_eV": -4.7, "upper_mark_eV": -0.1}}, "shares_within_0.3_eV_of_the_valence_band_top_percent": {"S 3p": 83, "N 2p": 9, "O 2p": 3, "C 2p": 2, "H 1s": 1, "the rest": 2}, "shares_within_0.3_eV_of_the_conduction_band_bottom_percent": {"O 2p": 40, "C 2p": 31, "N 2p": 25, "S 3p": 1, "the rest": 2}, "shares_of_the_highest_filled_state_percent": {"S 3p": 80, "N 2p": 12, "O 2p": 4, "C 2p": 2, "the rest": 2}, "shares_of_the_lowest_empty_state_percent": {"O 2p": 40, "C 2p": 33, "N 2p": 23, "S 3p": 1, "the rest": 3}}, "ground_state": {"method": "r²SCAN+rVV10", "program": "our DFT code", "energy_above_hull_meV_per_atom": 303, "magnetic_order": "none"}, "notes_on_the_results": {"notes": ["What a shell has below the lowest energy that is counted, as in the 2s bands of N, O and F, is left out, so its count can be short. That limit may run through a band here, so the marks and centres of H 1s and N 2p may depend on it.", "The remaining notes are on the crystal's structure and ground state.", "In our tests on crystals of molecules, so narrow a gap in r²SCAN+rVV10 was typically 25 to 40% narrower than HSE06's, which may itself be too narrow."]}, "run_times": {"this_property": ["Our DFT code, r²SCAN+rVV10 single point with density of states (54 atoms, 60 k-points, 400-point k-mesh for the density of states): 2.1 min on 16 vCPUs (AMD EPYC)."]}}